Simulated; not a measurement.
{"formula": "FeZrTe", "space_group": "F-43m", "property": "Seebeck coefficient against doping and temperature", "of": {"carriers": "electrons"}, "method": {"name": "Boltzmann equation at a constant relaxation time, on HSE06's bands with spin–orbit coupling, as our own script fitted them to its levels and r²SCAN's", "program": "The DFT code and BoltzTraP2 26.3.1", "known_error": "In our only tests with gaps over 1 eV in r²SCAN, on three oxides and TiCoSb, whose gaps reach 2.2 eV, it fell short of all 14 measured coefficients, typically by a third."}, "notes": ["BoltzTraP2 interpolated the bands from 182 k-points that symmetry leaves distinct, and misses further points near the edges by about 1 meV.", "Each mass is that of one parabolic band with as many electrons and the same conductivity or Seebeck coefficient.", "While one sign of carrier conducts, the coefficient depends on how the relaxation time changes with energy, and not on its length. The second set of values has scattering in proportion to the density of states, which in doped crystals missed measurements by more, nearly always falling short, and sometimes had the wrong sign.", "Doping only moves the Fermi level in the static crystal's bands, which is crude at 10²¹ per cm³. Phonon drag and polarons are left out, and whether the crystal can be so doped or so heated isn't calculated.", "The remaining notes are on the crystal's structure and ground state.", "The gap in r²SCAN is typically 20 to 30% too narrow, by our tests.", "r²SCAN puts the magnetic metals Cr, Fe and Co too low in energy beside many of their compounds, so this crystal's energy above the hull may be too high."], "caution": "Some of these results are doubtful; see the notes after them.", "values": {"net_doping_per_cm3": [1e+18, 1e+19, 1e+20, 1e+21], "seebeck_coefficient_microvolt_per_K": {"300 K": [-641, -444, -253, -113], "600 K": [-767, -569, -374, -196], "900 K": [-831, -633, -436, -246]}, "seebeck_coefficient_with_scattering_by_density_of_states_microvolt_per_K": {"300 K": [-564, -366, -175, -29], "600 K": [-676, -478, -283, -116], "900 K": [-752, -554, -358, -178]}, "conductivity_over_relaxation_time_1e18_per_ohm_m_s": {"300 K": [0.038, 0.38, 3.6, 27], "600 K": [0.027, 0.27, 2.6, 23], "900 K": [0.022, 0.22, 2.2, 21]}, "undoped_seebeck_coefficient_microvolt_per_K": {"900 K": 87}, "undoped_seebeck_coefficient_with_scattering_by_density_of_states_microvolt_per_K": {"900 K": 213}, "undoped_conductivity_over_relaxation_time_1e18_per_ohm_m_s": {"900 K": 0.00057}, "undoped_carriers_of_each_sign_per_cm3": {"900 K": 1.2e+16}, "fermi_level_above_the_conduction_band_bottom_eV": {"300 K": [-0.13, -0.07, 0.0, 0.09], "600 K": [-0.33, -0.21, -0.09, 0.05], "900 K": [-0.55, -0.38, -0.19, 0.0]}, "conductivity_mass_in_electron_masses": {"300 K": [0.75, 0.75, 0.78, 1.0], "600 K": [1.1, 1.1, 1.1, 1.2], "900 K": [1.3, 1.3, 1.3, 1.3]}, "seebeck_mass_in_electron_masses": {"300 K": [3.1, 3.1, 3.2, 4.2], "600 K": [4.2, 4.2, 4.2, 4.7], "900 K": [4.6, 4.6, 4.6, 4.7]}, "highest_power_factor_over_relaxation_time_1e10_W_per_m_K2_s": {"300 K": 35, "600 K": 90, "900 K": 130}, "doping_at_that_power_factor_per_cm3": {"300 K": 1e+21, "600 K": 1e+21, "900 K": 1e+21}, "seebeck_coefficient_at_that_power_factor_microvolt_per_K": {"300 K": -113, "600 K": -196, "900 K": -246}, "gap_of_these_bands_eV": 1.77}, "structure": {"cell": {"a": 6.056}, "sites": [["Fe", "4a", 0, 0, 0], ["Zr", "4c", 0.25, 0.25, 0.25], ["Te", "4d", 0.75, 0.75, 0.75]], "relaxed_in": "r²SCAN", "starting_structure": "a calculated one from the Alexandria database"}, "ground_state": {"method": "r²SCAN", "program": "dft", "energy_above_hull_meV_per_atom": 250, "magnetic_order": "none"}, "notes_on_the_results": {"notes": ["The bands are r²SCAN's, corrected by a fit to HSE06's own levels at 78 k-points. Near the edges the fit misses a point that is left out of it by about 8 meV, on average.", "The bands have a gap of 1.77 eV, against a gap of 1.35 eV in r²SCAN with spin–orbit coupling.", "Within 0.3 eV of their bottom, the conduction bands have minima at a point near k = (0.47, 0, 0) (6 valleys) and at X (3 valleys, 0.24 eV higher). Here k is in the reciprocal axes of the conventional cell. Valleys with a barrier of under 15 meV between them count as one.", "The undoped values hang on the gap, and the coefficient above all on the assumption that electrons and holes have the same relaxation time. At 900 K they hold only for a perfect crystal, since a real one's defects can outnumber so few carriers. At 900 K the coefficient can be tens of μV/K off, since the sums count no state over 18 kT from the Fermi level. At 300 and 600 K the gap is too wide for the sums to give them.", "The highest power factor is sought among the dopings of 10¹⁷ to 10²¹ per cm³ that give the coefficient the carriers' own sign, and leave the Fermi level within 0.5 eV of the gap. At 300, 600 and 900 K it is still rising at one of those limits."]}, "run_times": {"this_property": ["r²SCAN+SOC single point with band energies, 6 runs (3 atoms, 6×6×6 k-mesh): from 9 s (bands at 11 k-points) to 40 s (bands at 132 k-points) on 4 vCPUs (Intel Xeon), summing to 1.9 min.", "Gaussian-process model of a hybrid's correction to the bands, 4 runs: 2 to 3 s each on 4 vCPUs (AMD EPYC), summing to 11 s.", "HSE06+SOC single point with band energies, 3 runs (3 atoms, 5×5×5 k-mesh, light settings): from 49 s (bands at 28 k-points) to 51 s (bands at 20 k-points) on 16 vCPUs (Intel Xeon), summing to 2.5 min.", "BoltzTraP2, band interpolation and Boltzmann transport (3 atoms, 14 bands, 182 irreducible k-points): 18 s on 4 vCPUs (AMD EPYC).", "BoltzTraP2, band interpolation and search for valleys (3 atoms, 14 bands, 182 irreducible k-points): 7 s on 4 vCPUs (AMD EPYC).", "Together these used 50 vCPU-minutes."]}}